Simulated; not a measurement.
{"formula": "BaSr6Ca5", "space_group": "C2/m", "property": "magnetic moments under pressure", "method": {"name": "r²SCAN, from cells of slightly less and more volume with the shape and atoms relaxed, at 0 K", "program": "dft", "known_error": "In our tests of r²SCAN on three strongly magnetic metals, the net moment's fall with pressure was within 12% of the measured one in two of them, but three times too small in YFe₂, and in 29 crystals whose d ln m/d ln V was 1 or more, another meta-GGA found no magnetic order in half, and typically differed by a factor of two in the rest."}, "caution": "Some of these results are doubtful; see the notes after them.", "values": {"log_moment_slope_with_log_volume": 0.3, "hydrostatic_bulk_modulus_GPa": 13.6}, "structure": {"cell": {"a": 7.25, "b": 12.538, "c": 13.882, "beta": 99.85}, "sites": [["Ba", "2a", 0, 0, 0], ["Sr", "4i", 0.2524, 0, 0.7451], ["Sr", "8j", 0.2466, 0.3313, 0.7455], ["Ca", "2d", 0, 0.5, 0.5], ["Ca", "4g", 0, 0.3335, 0], ["Ca", "4h", 0, 0.1669, 0.5]], "relaxed_in": "r²SCAN", "starting_structure": "a calculated one from the Alexandria database"}, "ground_state": {"method": "r²SCAN", "program": "dft", "energy_above_hull_meV_per_atom": 34, "magnetic_order": "ferromagnetic", "kind_of_order_is_decided_in_this_method": false}, "notes_on_the_results": {"notes": ["With 2% less and more volume (steps of 0.02 in ln V), and the shape and atoms relaxed, in the same magnetic order, the pressure changes by +0.28 and −0.26 GPa, which is a bulk modulus of 13.6 GPa. Each 1% of volume changes a by 0.33%, b by 0.33% and c by 0.34%, and the angles too.", "The integral of the spin density's size, which is 0.38 μB per atom, changes by −0.74% when squeezed and by +0.44% when stretched, so d ln m/d ln V is 0.30. The net moment changes by −0.007 and +0.005 μB per formula unit.", "Its elastic constants didn't settle whether the structure is mechanically stable, and these results are for it with its symmetry kept.", "The remaining notes are on the crystal's structure and ground state.", "The magnetic order is undecided, since a rougher run with opposed spins, which are slight within the atomic spheres, ended near or below parallel spins and wasn't followed up. DFT often gives a metal weak moments that the real one lacks, so this one's may not be real."]}, "run_times": {"this_property": ["r²SCAN relaxation in a fixed cell, 9 runs (12 atoms, 144 k-points, spin-polarised): from 88 s (1 step) to 7.4 min (3 steps) on 16 vCPUs (Intel Xeon), summing to 36 min."]}}